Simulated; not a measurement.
{"material": "P-3m1 Ag₂F(01-11) on I4/mmm TiAl₃(101)", "family": "joints between two conductors", "design": {"substrate": "TiAl3", "film": "Ag2F", "fit": 1}, "method": "One abrupt interface between two stoichiometric slabs in vacuum, at 0 K, with the film strained to the substrate. Indices are on the axes of each space group's standard setting. Each crystal was relaxed beforehand in r²SCAN+rVV10 in VASP. The learned potential PET-MAD ranked its faces and endings, and with D3 chose the arrangement, and but for magnetic metals and some other magnets set the film's thinning and inner displacements and each slab's far face, which DFT holds as they are. r²SCAN+rVV10 in our DFT code (PAW, 480 eV, dipole correction) relaxed up to 6 Å on each side of the interface, and the same atoms of each slab alone, for up to three pairs of endings. The values are those of the pair with the highest work of separation less the cost of its two cuts, which is the potential's less what the bare slabs gain in DFT.", "check_against_measurements": {"summary": "The works were compared with published values for 30 pairs. The 6 pairs of solid elements, whose values rest on estimated surface energies, were 0.27 J/m² off (root mean square), but the 24 of a metal on a carbide, nitride or boride, mostly measured as liquid drops and then raised by 28% (the median by which the solid metals' calculated surface energies exceed their liquids' measured surface tensions), were 1.3 J/m² too high on average, and their differences hardly beat predicting none (1.15 against 1.26 J/m²). The work functions of 41 faces, nearly all of elements, were 0.31 eV off, and 0.11 eV too low on average. Works between other compounds, and the distance, are unchecked. About a fifth of the library was added after this comparison: most of its magnets, ordered alloys and semimetals, every crystal of over 24 atoms, and those with Pr, Nd or a noble gas.", "properties": {"work of separation": {"bar": "missed, with an error in a change of 1.18 J/m², against a bar of 0.45 and 1.44 for predicting no change", "least_change_taken_as_resolved": "1.45 J/m²"}, "contact potential": {"bar": "missed, with an error in a change of 0.41 eV, against a bar of 0.30 and 0.82 for predicting no change", "least_change_taken_as_resolved": "0.45 eV"}}}, "warnings": ["Nothing tests how far the two crystals would react in time, or whether this interface could be grown. Other faces, endings or oxygen contents can give very different values."], "caution": "Some of these results are doubtful; see the notes after them.", "substrate": {"formula": "TiAl3", "space_group": "I4/mmm", "lattice_lengths_A": [3.816, 3.816, 8.548], "face": "(101)", "cells_in_the_ending": 1, "outer_planes_before_relaxing": "Al, Ti at 0.9 Å, Al at 1.7 Å, Al at 2.6 Å", "on_the_relaxed_bare_face": "each element's outermost atom lies at a depth of 0.0 Å for Al and 0.8 Å for Ti", "bare_work_function_eV": 4.47}, "film": {"formula": "Ag2F", "space_group": "P-3m1", "lattice_lengths_A": [2.97, 2.97, 5.714], "face": "(01-11)", "cells_in_the_ending": 1, "outer_planes_before_relaxing": "Ag₂F, Ag₂F at 2.4 Å", "on_the_relaxed_bare_face": "each element's outermost atom lies at a depth of 0.0 Å for F and 0.3 Å for Ag", "note": "The lattice lengths are the unstrained crystal's, and the bare levels the strained film's.", "bare_work_function_eV": 4.76}, "fit": "6 cells of Ag₂F(01-11) on 6 of TiAl₃(101), with [1-101] along [1-3-1], in 107.2 Å² and 186 atoms; the film is strained by +0.3% and −4.3% in the plane and +3.4% along its normal", "values": {"work_of_separation_J_per_m2": 2.82, "shortest_distance_across_A": 1.76, "contact_potential_eV": 0.29}, "standard_errors": {}, "definitions": {"work_of_separation_J_per_m2": "The energy to part the interface into two relaxed slabs, with the film still strained.", "shortest_distance_across_A": "The shortest distance between an atom of the substrate and one of the film.", "contact_potential_eV": "The film's work function less the substrate's, on the bare faces that join."}, "search": ["the learned potential PET-MAD, with D3's dispersion, relaxed 32 placings of 2 pairs of endings, and has a work of separation of 2.87 J/m² for this one", "TiAl₃ ends, before relaxing and in one cell of its face, in Al, Ti at 0.9 Å, Al at 1.7 Å, Al at 2.6 Å", "Ag₂F ends, before relaxing and in one cell of its face, in Ag₂F, Ag₂F at 2.4 Å"], "other_endings": ["in the same DFT with TiAl₃ ending in Al, Al at 0.9 Å, Ti at 1.7 Å, Al at 2.6 Å, which ranks 0.44 J/m² behind: contact potential +0.70 eV and work of separation 2.38 J/m², with a bare work function of 4.06 eV for TiAl₃ and F–Al nearest across (its joined cell's furthest atom, of F, moved 2.86 Å; less sure, for a rearranged joined cell and the start of a reaction or of mixing)"], "bonding": "shortest distance across 1.76 Å (F–Al, the film's atom first); contacts within 1.17 times their covalent radii and 0.7 Å of both atoms' shortest: F–Al 5.6 per nm² at 1.76–1.87 Å, F–Ti 5.6 per nm² at 2.02–2.44 Å, Ag–Al 4.7 per nm² at 2.52–3.05 Å, Ag–Ti 6.5 per nm² at 2.69–3.26 Å", "structure": {"cell_A": [[5.723, 4.681, 0.0], [-11.447, 9.361, 0.0], [0.0, 0.0, 38.4]], "symbols": "Al Al Ti Al Al Al Ti Al Al Al Ti Al Al Al Ti Al Al Al Ti Al Al Al Ti Al Al Al Ti Al Al Al Ti Al Al Al Ti Al Al Al Ti Al Al Al Ti Al Al Al Ti Al Al Al Ti Al Al Al Ti Al Al Al Ti Al Al Al Ti Al Al Al Ti Al Al Al Ti Al Al Al Ti Al Al Al Ti Al Al Al Ti Al Al Al Ti Al Al Al Ti Al Al Al Ti Al Ag F Ag Ag F Ag Ag F Ag Ag F Ag Ag F Ag Ag F Ag Ag F Ag Ag F Ag Ag F Ag Ag F Ag Ag F Ag Ag F Ag Ag F Ag Ag F Ag Ag F Ag Ag F Ag Ag F Ag Ag F Ag Ag F Ag Ag F Ag Ag F Ag Ag F Ag Ag F Ag Ag F Ag Ag F Ag Ag F Ag Ag F Ag Ag F Ag Ag F Ag Ag F Ag", "substrate_atoms": 96, "positions_from_the_learned_potential_A": [[-5.73, 12.9, 6.68], [-3.82, 11.22, 7.42], [-5.73, 9.37, 8.26], [-5.73, 12.09, 9.19], [-3.82, 10.14, 10.03], [-9.54, 8.2, 10.89], [-5.72, 10.93, 11.75], [-5.72, 13.66, 12.62], [-3.82, 11.71, 13.49], [-5.72, 9.77, 14.35], [-5.73, 12.49, 15.24], [-3.8, 10.54, 16.09], [-9.51, 8.55, 16.98], [-5.68, 11.25, 17.86], [-7.59, 9.33, 18.71], [-3.77, 12.08, 19.7], [-3.82, 8.22, 6.68], [-1.91, 6.54, 7.42], [-3.82, 4.69, 8.26], [-3.82, 7.41, 9.19], [-1.91, 5.46, 10.03], [-1.91, 8.2, 10.89], [-3.82, 6.25, 11.75], [-3.82, 8.98, 12.62], [-1.91, 7.03, 13.49], [-3.81, 5.09, 14.35], [-3.81, 7.82, 15.21], [-1.88, 5.86, 16.07], [-1.87, 8.61, 16.9], [-3.78, 6.66, 17.73], [-5.69, 4.66, 18.72], [-1.94, 7.55, 19.51], [-7.63, 8.22, 6.68], [-5.73, 6.54, 7.42], [-1.91, 9.37, 8.26], [-7.63, 7.41, 9.19], [-5.73, 5.46, 10.03], [-5.73, 8.2, 10.89], [-7.63, 6.25, 11.75], [-7.63, 8.98, 12.62], [-5.72, 7.03, 13.49], [-1.9, 9.77, 14.34], [-7.62, 7.81, 15.22], [-5.72, 5.86, 16.1], [-5.72, 8.59, 16.93], [-7.61, 6.62, 17.88], [-3.77, 9.31, 18.6], [-5.59, 7.61, 19.55], [-0.0, 8.22, 6.68], [1.9, 6.54, 7.42], [-0.0, 4.69, 8.26], [-0.0, 7.41, 9.19], [1.91, 5.46, 10.03], [-3.82, 3.52, 10.89], [-0.0, 6.25, 11.75], [-0.0, 8.98, 12.62], [1.91, 7.03, 13.49], [-0.0, 5.08, 14.33], [0.03, 7.82, 15.21], [1.89, 5.85, 16.07], [-3.8, 3.93, 16.95], [0.01, 6.68, 17.79], [-1.84, 4.68, 18.7], [1.97, 7.46, 19.51], [1.9, 3.54, 6.68], [-7.63, 11.22, 7.42], [-9.54, 9.37, 8.26], [1.91, 2.73, 9.19], [-7.63, 10.14, 10.03], [3.81, 3.52, 10.89], [1.91, 1.57, 11.75], [1.91, 4.3, 12.62], [-7.63, 11.71, 13.49], [-9.54, 9.75, 14.36], [1.9, 3.12, 15.21], [-7.63, 10.52, 16.11], [3.77, 3.83, 16.98], [1.84, 1.91, 17.79], [-5.77, 13.96, 18.61], [-7.75, 12.03, 19.57], [-1.91, 3.54, 6.68], [-0.0, 1.86, 7.42], [3.81, 4.69, 8.26], [-1.91, 2.73, 9.19], [-0.0, 0.78, 10.03], [-0.0, 3.52, 10.89], [-1.91, 1.57, 11.75], [-1.91, 4.3, 12.62], [-0.0, 2.35, 13.49], [3.81, 5.07, 14.34], [-1.93, 3.12, 15.2], [-0.02, 1.14, 16.07], [-0.03, 3.86, 16.88], [-1.94, 1.9, 17.8], [1.8, 4.66, 18.66], [-0.16, 2.53, 19.57], [-2.96, 4.39, 31.37], [0.91, 7.68, 31.72], [1.91, 5.52, 31.36], [-4.57, 4.1, 28.97], [2.15, 6.62, 29.0], [0.28, 5.18, 28.96], [-3.38, 2.9, 26.59], [0.49, 6.16, 26.55], [1.49, 3.95, 26.51], [0.7, 7.2, 24.19], [1.7, 4.9, 23.51], [-3.01, 4.4, 24.2], [1.87, 6.28, 21.73], [2.63, 3.97, 20.4], [-4.17, 4.33, 21.63], [-0.1, 3.61, 31.37], [-1.95, 2.22, 31.72], [4.77, 4.74, 31.36], [-1.71, 3.32, 28.97], [-0.71, 1.15, 29.0], [3.15, 4.4, 28.96], [-0.52, 2.12, 26.59], [3.35, 5.38, 26.55], [-7.09, 12.53, 26.51], [3.57, 6.39, 24.16], [4.58, 4.2, 23.4], [-0.2, 3.63, 24.27], [-0.8, 0.93, 21.62], [-6.46, 13.01, 20.33], [-1.66, 3.43, 21.86], [-5.82, 5.17, 31.37], [-1.95, 8.46, 31.72], [-0.95, 6.3, 31.36], [-1.71, 9.56, 28.97], [-0.71, 7.4, 29.0], [-2.58, 5.96, 28.96], [-0.52, 8.36, 26.59], [-2.37, 6.94, 26.55], [-1.37, 4.73, 26.51], [-2.3, 7.87, 24.25], [-1.16, 5.81, 23.51], [-5.94, 5.1, 24.06], [-0.84, 7.89, 21.9], [0.13, 4.32, 20.03], [-2.1, 10.13, 20.68], [-2.96, 10.63, 31.37], [-4.81, 9.24, 31.72], [-3.81, 7.08, 31.36], [-4.57, 10.34, 28.97], [-3.58, 8.18, 29.0], [-5.44, 6.74, 28.96], [-3.38, 9.14, 26.59], [-5.24, 7.72, 26.55], [-4.23, 5.51, 26.51], [-5.11, 8.67, 24.12], [-4.08, 6.29, 22.96], [-3.07, 10.45, 23.8], [-3.69, 8.22, 21.73], [-1.99, 5.92, 20.34], [-5.5, 10.01, 20.68], [-5.82, 11.41, 31.37], [-7.67, 10.02, 31.72], [-6.67, 7.86, 31.36], [-7.43, 11.12, 28.97], [-6.44, 8.96, 29.0], [-8.3, 7.52, 28.96], [-6.24, 9.92, 26.59], [-8.1, 8.5, 26.55], [-7.09, 6.29, 26.51], [-7.87, 9.43, 24.29], [-6.92, 7.22, 23.46], [-5.82, 11.34, 24.08], [-7.44, 8.18, 21.44], [-5.25, 6.03, 20.32], [-7.65, 10.92, 22.07], [2.76, 2.83, 31.37], [0.91, 1.44, 31.72], [-9.53, 8.64, 31.36], [1.15, 2.54, 28.97], [-9.3, 9.74, 29.0], [-5.44, 12.98, 28.96], [-9.1, 10.7, 26.59], [-10.96, 9.28, 26.55], [-4.23, 11.75, 26.51], [0.75, 0.89, 24.17], [-9.7, 8.06, 24.12], [2.81, 2.82, 24.3], [-9.59, 10.08, 20.42], [-4.36, 12.06, 21.39], [1.18, 2.72, 22.12]], "relaxed_positions_A": [[-5.73, 12.9, 6.68], [-3.82, 11.22, 7.42], [-5.73, 9.37, 8.26], [-5.73, 12.09, 9.19], [-3.82, 10.14, 10.03], [-9.54, 8.2, 10.89], [-5.72, 10.93, 11.75], [-5.72, 13.66, 12.62], [-3.82, 11.71, 13.49], [-5.73, 9.77, 14.36], [-5.72, 12.49, 15.27], [-3.79, 10.53, 16.11], [-9.51, 8.55, 17.03], [-5.66, 11.27, 17.88], [-7.61, 9.34, 18.8], [-3.73, 12.08, 19.82], [-3.82, 8.22, 6.68], [-1.91, 6.54, 7.42], [-3.82, 4.69, 8.26], [-3.82, 7.41, 9.19], [-1.91, 5.46, 10.03], [-1.91, 8.2, 10.89], [-3.82, 6.25, 11.75], [-3.82, 8.98, 12.62], [-1.91, 7.03, 13.49], [-3.82, 5.09, 14.37], [-3.81, 7.83, 15.22], [-1.87, 5.87, 16.09], [-1.87, 8.62, 16.93], [-3.78, 6.68, 17.74], [-5.71, 4.68, 18.79], [-1.94, 7.55, 19.55], [-7.63, 8.22, 6.68], [-5.73, 6.54, 7.42], [-1.91, 9.37, 8.26], [-7.63, 7.41, 9.19], [-5.73, 5.46, 10.03], [-5.73, 8.2, 10.89], [-7.63, 6.25, 11.75], [-7.63, 8.98, 12.62], [-5.72, 7.03, 13.49], [-1.9, 9.77, 14.35], [-7.63, 7.81, 15.24], [-5.73, 5.88, 16.12], [-5.73, 8.59, 16.96], [-7.62, 6.64, 17.9], [-3.76, 9.31, 18.63], [-5.59, 7.6, 19.58], [-0.0, 8.22, 6.68], [1.9, 6.54, 7.42], [-0.0, 4.69, 8.26], [-0.0, 7.41, 9.19], [1.91, 5.46, 10.03], [-3.82, 3.52, 10.89], [0.0, 6.25, 11.75], [0.0, 8.98, 12.62], [1.91, 7.03, 13.49], [-0.0, 5.08, 14.35], [0.03, 7.82, 15.24], [1.9, 5.85, 16.09], [-3.8, 3.97, 17.01], [0.02, 6.71, 17.81], [-1.82, 4.7, 18.76], [1.98, 7.45, 19.56], [1.9, 3.54, 6.68], [-7.63, 11.22, 7.42], [-9.54, 9.37, 8.26], [1.91, 2.73, 9.19], [-7.63, 10.14, 10.03], [3.81, 3.52, 10.89], [1.91, 1.57, 11.75], [1.91, 4.3, 12.62], [-7.63, 11.71, 13.49], [-9.54, 9.75, 14.37], [1.91, 3.12, 15.23], [-7.63, 10.52, 16.13], [3.76, 3.86, 17.03], [1.85, 1.92, 17.81], [-5.78, 13.98, 18.67], [-7.72, 12.02, 19.62], [-1.91, 3.54, 6.68], [-0.0, 1.86, 7.42], [3.81, 4.69, 8.26], [-1.91, 2.73, 9.19], [-0.0, 0.78, 10.03], [-0.0, 3.52, 10.89], [-1.91, 1.57, 11.75], [-1.91, 4.3, 12.62], [0.0, 2.35, 13.49], [3.81, 5.07, 14.36], [-1.92, 3.13, 15.23], [-0.02, 1.15, 16.09], [-0.01, 3.88, 16.95], [-1.94, 1.94, 17.8], [1.8, 4.71, 18.77], [-0.2, 2.56, 19.59], [-2.95, 4.43, 31.4], [0.92, 7.71, 31.76], [1.92, 5.56, 31.39], [-4.56, 4.14, 29.0], [2.16, 6.65, 29.03], [0.29, 5.21, 28.99], [-3.37, 2.94, 26.62], [0.5, 6.2, 26.59], [1.5, 3.99, 26.54], [0.68, 7.23, 24.22], [1.73, 5.05, 23.74], [-3.01, 4.45, 24.25], [1.87, 6.22, 21.75], [2.64, 3.92, 20.44], [-4.23, 4.28, 21.68], [-0.09, 3.65, 31.4], [-1.94, 2.25, 31.76], [4.78, 4.78, 31.39], [-1.7, 3.36, 29.0], [-0.7, 1.19, 29.03], [3.16, 4.43, 28.99], [-0.51, 2.16, 26.62], [3.36, 5.42, 26.59], [-7.08, 12.57, 26.54], [3.61, 6.45, 24.2], [4.63, 4.24, 23.47], [-0.18, 3.67, 24.31], [-0.8, 0.97, 21.65], [-6.43, 13.03, 20.36], [-1.7, 3.46, 21.9], [-5.81, 5.21, 31.4], [-1.94, 8.49, 31.76], [-0.94, 6.34, 31.39], [-1.7, 9.6, 29.0], [-0.7, 7.43, 29.03], [-2.57, 5.99, 28.99], [-0.51, 8.4, 26.62], [-2.36, 6.98, 26.59], [-1.36, 4.77, 26.54], [-2.36, 7.82, 24.3], [-1.15, 5.81, 23.45], [-5.95, 5.1, 24.14], [-0.93, 7.93, 21.97], [0.16, 4.32, 20.12], [-2.14, 10.12, 20.7], [-2.95, 10.67, 31.4], [-4.8, 9.28, 31.76], [-3.8, 7.12, 31.39], [-4.56, 10.38, 29.0], [-3.57, 8.21, 29.03], [-5.43, 6.77, 28.99], [-3.37, 9.18, 26.62], [-5.23, 7.76, 26.59], [-4.22, 5.55, 26.54], [-5.11, 8.67, 24.18], [-4.09, 6.29, 22.96], [-3.07, 10.41, 23.77], [-3.79, 8.27, 21.73], [-1.97, 5.92, 20.37], [-5.55, 10.07, 20.61], [-5.81, 11.45, 31.4], [-7.66, 10.06, 31.76], [-6.66, 7.9, 31.39], [-7.42, 11.16, 29.0], [-6.43, 8.99, 29.03], [-8.29, 7.55, 28.99], [-6.23, 9.96, 26.62], [-8.09, 8.54, 26.59], [-7.08, 6.33, 26.54], [-7.86, 9.44, 24.35], [-6.93, 7.22, 23.58], [-5.84, 11.35, 24.12], [-7.41, 8.16, 21.49], [-5.33, 6.01, 20.36], [-7.68, 10.87, 22.1], [2.77, 2.87, 31.4], [0.92, 1.47, 31.76], [-9.52, 8.68, 31.39], [1.16, 2.58, 29.0], [-9.29, 9.77, 29.03], [-5.43, 13.02, 28.99], [-9.09, 10.74, 26.62], [-10.95, 9.32, 26.59], [-4.22, 11.79, 26.54], [0.78, 0.93, 24.21], [-9.69, 8.04, 24.22], [2.82, 2.84, 24.31], [-9.62, 10.16, 20.41], [-4.35, 12.11, 21.46], [1.17, 2.76, 22.17]], "largest_force_eV_per_A": 0.034}, "notes_on_the_results": {"warnings": ["The joined cell has rearranged, moving an atom of Ag in Ag₂F by 2.0 Å, and another search could end elsewhere.", "The crystals have begun to react or mix, and the values include that. These atoms have lost at least half of their shortest bonds to their own crystal, and are bonded to the other: 4 F of Ag₂F (from Ag to Al), 4 Ag of Ag₂F (from F to Al) and 1 Ag of Ag₂F (from F to Ti)."]}, "run_times": ["structure search with the learned potential PET-MAD and D3 (186 atoms): 764 s on 16 vCPUs (AMD EPYC).", "r²SCAN+rVV10 relaxation of a slab in our DFT code, 5 runs (90 to 186 atoms): 69 to 700 s each on 16 vCPUs (Intel Xeon).", "r²SCAN+rVV10 single point of a slab in our DFT code, 5 runs (90 to 186 atoms): 69 to 742 s each on 16 vCPUs (AMD EPYC, Intel Xeon)."]}